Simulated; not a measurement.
{"material": "amorphous SiO₂/largely crystalline HfO₂ with an oxide layer of 75% Ca and 25% Ti", "family": "dipole layers between amorphous silica and largely crystalline hafnia", "design": {"dopant": "Ti", "codopant": "Ca", "share": 75}, "added_cations_1e14_per_cm2": {"Ca": 5.44, "Ti": 1.81}, "method": "Learned potentials made this structure. NEP89 quenched the two films, and PET-MAD relaxed them, and then, with every mass set to 25 u, melted the middle of the stack at 5000 K, held it at 3200 K for 4.5 ps, cooled it to 1400 K in 9 ps and then to 100 K, and relaxed it. r²SCAN at 500 eV (PAW, Γ point, dipole correction) then relaxed it for up to 12 steps, towards 0.12 eV/Å. Atoms tagged 0 stayed where the potentials put them, and those tagged 2 moved as one body. The undoped stacks' and crystalline oxides' values were calculated beforehand in the DFT code, with the same PAW files. A threshold shift is the vacuum step of a blank, which is the same stack with a layer of HfO₂, less this stack's.", "check_against_measurements": "This method missed its check: for six elements, differences between mean shifts were 0.32 V off, where 0.25 was allowed and predicting no change gives 0.44. That supports a large change's direction, and not its size. The other quantities are unchecked. No measured shift was compared for Ca. Measured with Ti alone, in other stacks: about +0.25 V for 1 nm of its oxide (Maeng et al., Applied Physics Letters 96, 082905, 2010).", "limits": "There is no silicon channel, gate metal or fixed charge, and the layer was put at the interface by hand. The potentials have no explicit long-range electrostatics. PET-MAD's energies favour large dipoles more than r²SCAN's do, so it probably exaggerates differences between layers. The slab's free faces can set its gap. The melt's height is fixed by an assumed volume for each oxide, which the added thickness mostly repeats.", "note": "This is one small glass. Its step scatters from glass to glass by 0.6 to 1.2 V, depending on the layer, so only the mean of many is a prediction. A state's shares are as the DFT code divides it among the atoms, and another division would give other shares.", "zero_of_the_shifts": "The blank only adds HfO₂ to HfO₂, which should shift nothing, yet its vacuum step lies 0.26 ± 0.05 V from that of the stack with no layer, for an unknown cause. So the zero of these shifts is unsure by about that much, and those from the blank were mostly more negative than the measured ones.", "threshold_shift_of_all_cells_V": {"mean": -0.563, "standard_error": 0.072, "cells": 128, "mean_from_the_stack_with_no_layer": -0.298}, "r2SCAN": {"vacuum_step_hafnia_less_silica_eV": -1.194, "slab_gap_eV": 3.017, "highest_filled_state_shares": {"Si": 0.02, "O": 0.96, "Hf": 0.01, "Ca": 0.02, "Ti": 0.0}, "lowest_empty_state_shares": {"Si": 0.01, "O": 0.21, "Hf": 0.04, "Ca": 0.01, "Ti": 0.74}, "threshold_shift_V": -0.781, "largest_force_left_eV_per_angstrom": 0.104, "dopants": {"Ca": {"effective_coordination_number": 5.72, "oxygen_bond_angstrom": 2.381, "share_of_its_oxygens_on_Si": 0.62, "share_of_its_oxygens_on_Hf": 0.58}, "Ti": {"effective_coordination_number": 4.4, "oxygen_bond_angstrom": 1.871, "share_of_its_oxygens_on_Si": 0.5, "share_of_its_oxygens_on_Hf": 0.6}}, "Si_O_Si_bridges": 37, "oxygens_on_one_Si": 22, "O_O_bonds": 0}, "structure_from_the_learned_potentials": {"cell_angstrom": [10.5, 10.5, 29.0], "elements": "Si Si O O O Si O Si Si O O Si O O Si O O O O O O Si O O Si Si Si Si O O O Si O O O O Si O Si O O O O O Si O O O Si O O Si O Si O O Si O O O Si O Si O O O O O Si O Si O O O O Hf O Hf O Hf O O Hf O Hf Hf O O Hf O O O Hf O Hf O Hf O O O Hf O Hf O Hf Hf O Hf O O O O O O O O O O O O Hf O O O O Hf Hf O O Hf O O O Hf Hf Hf O Hf O O Hf O O O Ca O O O Ca O O O Ti O Ca Ti O Ca O Ca Ca O", "tags": "011011000100011110110110101111011001110111111100100100111010000011000100212111112222122221121212211111221112212111212121221212121222212221112211111111111111111111", "positions_angstrom": [[5.265, 9.789, 6.404], [7.421, 5.87, 9.41], [4.864, 6.622, 12.187], [4.364, 3.748, 6.809], [8.386, 4.352, 13.88], [2.985, 10.144, 16.417], [2.082, 4.79, 7.46], [4.171, 7.804, 8.418], [0.012, 1.104, 7.131], [5.308, 7.952, 16.741], [4.382, 6.175, 8.137], [0.307, 8.926, 6.14], [2.952, 1.602, 7.614], [9.782, 2.164, 13.515], [10.463, 7.742, 11.112], [0.499, 4.246, 14.204], [6.641, 5.91, 15.493], [5.263, 8.869, 7.782], [4.512, 4.039, 13.22], [10.052, 10.067, 13.119], [6.665, 4.502, 8.93], [5.188, 7.612, 10.932], [1.782, 2.912, 9.378], [0.81, 10.486, 6.243], [8.994, 0.749, 13.325], [8.231, 9.89, 6.377], [3.394, 3.605, 17.189], [6.784, 7.313, 16.237], [10.215, 4.061, 11.708], [3.26, 10.197, 12.382], [0.596, 0.721, 8.629], [6.482, 1.7, 12.094], [8.485, 5.449, 10.545], [3.448, 6.298, 5.768], [4.139, 8.991, 5.478], [10.167, 7.211, 12.655], [4.142, 10.404, 11.064], [6.718, 2.963, 11.084], [2.056, 1.378, 8.947], [5.329, 9.218, 11.232], [9.325, 8.228, 10.003], [8.442, 0.418, 14.83], [6.398, 6.988, 10.056], [6.068, 1.79, 13.649], [10.052, 5.046, 10.418], [5.09, 1.176, 11.385], [1.498, 8.148, 5.349], [10.365, 4.466, 8.936], [9.719, 3.795, 13.241], [6.758, 9.815, 5.718], [2.825, 8.132, 7.559], [5.744, 3.53, 9.877], [8.307, 6.558, 8.229], [2.994, 7.885, 5.952], [3.869, 7.81, 9.982], [3.063, 0.431, 9.91], [4.08, 5.078, 12.093], [8.932, 0.849, 6.768], [1.044, 8.957, 11.205], [9.318, 9.075, 5.451], [3.603, 5.219, 7.029], [0.397, 2.699, 7.021], [4.455, 2.186, 7.416], [5.073, 0.924, 6.579], [4.545, 4.404, 10.618], [2.54, 5.542, 12.327], [5.297, 2.321, 8.815], [10.45, 8.149, 7.558], [1.056, 3.74, 8.13], [7.332, 8.456, 15.23], [9.045, 8.014, 8.388], [8.076, 9.159, 7.81], [2.107, 5.761, 23.592], [1.644, 1.115, 13.77], [9.102, 5.76, 23.588], [1.25, 6.223, 13.718], [3.994, 10.328, 15.155], [3.9, 5.676, 19.519], [9.068, 9.892, 19.962], [6.388, 3.07, 18.103], [9.096, 2.951, 23.648], [2.101, 0.51, 23.598], [0.354, 1.802, 23.226], [0.357, 0.548, 21.642], [1.711, 6.781, 16.884], [9.109, 9.64, 22.128], [9.107, 0.512, 23.599], [0.353, 3.275, 21.839], [3.854, 7.05, 23.224], [9.874, 2.627, 16.513], [5.707, 7.036, 19.389], [5.604, 8.2, 23.651], [7.505, 5.999, 19.32], [5.6, 0.51, 23.584], [0.212, 6.192, 19.617], [7.362, 0.543, 21.641], [2.105, 4.388, 22.12], [0.779, 7.78, 18.529], [2.076, 5.01, 20.075], [1.786, 8.361, 13.776], [3.755, 0.873, 19.47], [5.437, 9.69, 19.907], [9.1, 4.386, 22.122], [7.34, 5.797, 21.642], [9.87, 3.247, 18.57], [1.025, 2.193, 15.272], [5.69, 1.664, 19.401], [5.597, 4.39, 22.124], [2.107, 2.952, 23.648], [2.664, 6.243, 15.145], [2.104, 8.202, 23.65], [2.18, 10.098, 19.901], [3.341, 7.479, 18.766], [2.456, 8.609, 16.411], [7.359, 8.521, 21.839], [9.261, 4.497, 20.046], [5.6, 5.758, 23.602], [9.959, 10.021, 17.148], [3.842, 0.541, 21.636], [0.517, 6.346, 10.451], [5.605, 9.632, 22.121], [5.597, 2.95, 23.648], [0.229, 5.072, 17.889], [3.856, 8.517, 21.831], [6.927, 2.128, 16.393], [3.849, 1.801, 23.218], [0.308, 10.078, 18.98], [3.852, 3.265, 21.823], [7.883, 4.4, 17.969], [7.354, 7.05, 23.226], [0.357, 8.521, 21.829], [0.359, 5.798, 21.637], [7.347, 3.27, 21.829], [8.615, 0.972, 16.796], [0.357, 7.054, 23.22], [2.106, 9.638, 22.122], [3.859, 5.794, 21.64], [7.237, 0.226, 19.503], [0.346, 1.602, 18.935], [4.968, 3.708, 16.833], [7.35, 1.804, 23.22], [9.11, 8.2, 23.651], [5.623, 4.502, 19.728], [8.218, 1.916, 18.714], [9.573, 8.686, 14.987], [0.153, 6.759, 15.582], [3.963, 10.228, 17.789], [3.026, 5.141, 17.663], [3.786, 1.787, 13.551], [7.736, 7.02, 17.53], [3.25, 2.543, 18.442], [1.796, 0.722, 16.481], [4.839, 8.394, 18.5], [7.881, 0.839, 12.143], [3.959, 7.942, 14.586], [1.456, 9.791, 12.795], [7.166, 10.227, 17.608], [6.19, 0.002, 15.418], [8.991, 7.072, 19.91], [6.232, 3.908, 14.681], [8.952, 5.234, 16.019], [2.614, 3.2, 15.827]]}, "structure_after_r2SCAN": {"cell_angstrom": [10.5, 10.5, 29.0], "elements": "Si Si O O O Si O Si Si O O Si O O Si O O O O O O Si O O Si Si Si Si O O O Si O O O O Si O Si O O O O O Si O O O Si O O Si O Si O O Si O O O Si O Si O O O O O Si O Si O O O O Hf O Hf O Hf O O Hf O Hf Hf O O Hf O O O Hf O Hf O Hf O O O Hf O Hf O Hf Hf O Hf O O O O O O O O O O O O Hf O O O O Hf Hf O O Hf O O O Hf Hf Hf O Hf O O Hf O O O Ca O O O Ca O O O Ti O Ca Ti O Ca O Ca Ca O", "tags": "011011000100011110110110101111011001110111111100100100111010000011000100212111112222122221121212211111221112212111212121221212121222212221112211111111111111111111", "positions_angstrom": [[5.265, 9.789, 6.404], [7.421, 5.868, 9.401], [4.872, 6.67, 12.149], [4.364, 3.748, 6.809], [8.4, 4.478, 13.741], [3.02, 10.351, 16.253], [2.082, 4.79, 7.46], [4.171, 7.804, 8.418], [0.012, 1.104, 7.131], [5.352, 8.206, 16.524], [4.382, 6.175, 8.137], [0.307, 8.926, 6.14], [2.952, 1.602, 7.614], [9.812, 2.29, 13.361], [10.478, 7.834, 11.016], [0.5, 4.392, 14.118], [6.628, 6.109, 15.283], [5.263, 8.869, 7.782], [4.459, 4.11, 13.13], [10.052, 10.18, 12.993], [6.665, 4.502, 8.93], [5.214, 7.643, 10.892], [1.786, 2.911, 9.376], [0.81, 10.486, 6.243], [9.014, 0.877, 13.197], [8.231, 9.89, 6.377], [3.438, 3.828, 16.984], [6.799, 7.522, 15.996], [10.312, 4.19, 11.644], [3.33, 10.164, 12.357], [0.596, 0.721, 8.629], [6.49, 1.761, 12.03], [8.494, 5.488, 10.537], [3.448, 6.298, 5.768], [4.139, 8.991, 5.478], [10.188, 7.285, 12.535], [4.179, 10.418, 11.028], [6.687, 3.046, 11.061], [2.056, 1.378, 8.947], [5.384, 9.25, 11.143], [9.282, 8.301, 9.984], [8.466, 0.599, 14.702], [6.399, 6.995, 10.014], [6.091, 1.889, 13.575], [10.071, 5.147, 10.361], [5.103, 1.207, 11.34], [1.498, 8.148, 5.349], [10.365, 4.466, 8.936], [9.745, 3.919, 13.138], [6.758, 9.815, 5.718], [2.825, 8.132, 7.559], [5.709, 3.562, 9.849], [8.307, 6.558, 8.229], [2.994, 7.885, 5.952], [3.867, 7.821, 9.978], [3.065, 0.447, 9.911], [4.045, 5.154, 12.008], [8.932, 0.849, 6.768], [1.053, 9.056, 11.086], [9.318, 9.075, 5.451], [3.603, 5.219, 7.029], [0.397, 2.699, 7.021], [4.455, 2.186, 7.416], [5.073, 0.924, 6.579], [4.504, 4.456, 10.544], [2.519, 5.657, 12.193], [5.297, 2.321, 8.815], [10.45, 8.149, 7.558], [1.056, 3.74, 8.13], [7.352, 8.65, 14.983], [9.045, 8.014, 8.388], [8.076, 9.159, 7.81], [2.145, 6.078, 23.383], [1.662, 1.247, 13.621], [9.14, 6.078, 23.38], [1.253, 6.356, 13.612], [4.015, 10.562, 14.994], [3.944, 5.951, 19.314], [9.119, 10.182, 19.753], [6.428, 3.334, 17.914], [9.134, 3.269, 23.439], [2.139, 0.828, 23.389], [0.392, 2.12, 23.017], [0.395, 0.866, 21.434], [1.767, 6.974, 16.716], [9.147, 9.957, 21.92], [9.145, 0.83, 23.391], [0.391, 3.593, 21.631], [3.892, 7.368, 23.015], [9.919, 2.858, 16.338], [5.767, 7.317, 19.186], [5.642, 8.518, 23.442], [7.555, 6.263, 19.098], [5.638, 0.828, 23.376], [0.248, 6.474, 19.415], [7.4, 0.861, 21.433], [2.143, 4.706, 21.912], [0.836, 8.054, 18.33], [2.118, 5.305, 19.868], [1.726, 8.505, 13.663], [3.812, 1.12, 19.274], [5.463, 9.974, 19.706], [9.138, 4.704, 21.914], [7.378, 6.114, 21.433], [9.912, 3.515, 18.373], [1.06, 2.359, 15.119], [5.729, 1.929, 19.194], [5.635, 4.708, 21.916], [2.145, 3.27, 23.44], [2.714, 6.442, 14.981], [2.142, 8.52, 23.441], [2.222, 10.378, 19.694], [3.396, 7.727, 18.536], [2.5, 8.821, 16.211], [7.397, 8.839, 21.63], [9.297, 4.789, 19.84], [5.638, 6.076, 23.394], [9.985, 10.257, 16.944], [3.88, 0.859, 21.428], [0.514, 6.461, 10.296], [5.643, 9.95, 21.912], [5.635, 3.268, 23.44], [0.301, 5.34, 17.697], [3.894, 8.835, 21.623], [6.96, 2.351, 16.223], [3.887, 2.119, 23.009], [0.357, 10.321, 18.766], [3.89, 3.582, 21.615], [7.942, 4.644, 17.759], [7.392, 7.368, 23.017], [0.395, 8.839, 21.62], [0.397, 6.116, 21.428], [7.385, 3.588, 21.621], [8.648, 1.228, 16.628], [0.395, 7.372, 23.011], [2.144, 9.956, 21.914], [3.897, 6.112, 21.432], [7.28, 0.502, 19.314], [0.352, 1.847, 18.717], [5.006, 3.923, 16.62], [7.388, 2.122, 23.011], [9.148, 8.518, 23.443], [5.668, 4.785, 19.503], [8.244, 2.186, 18.536], [9.61, 8.892, 14.937], [0.196, 6.938, 15.428], [4.021, 10.456, 17.595], [3.094, 5.366, 17.466], [3.805, 1.882, 13.422], [7.77, 7.244, 17.28], [3.282, 2.782, 18.243], [1.822, 0.917, 16.361], [4.898, 8.656, 18.29], [7.892, 0.922, 12.027], [3.95, 8.186, 14.367], [1.452, 9.917, 12.665], [7.223, 10.45, 17.439], [6.215, 0.181, 15.318], [9.023, 7.355, 19.664], [6.242, 4.072, 14.514], [8.964, 5.447, 15.819], [2.633, 3.393, 15.649]]}, "run_times": ["melt and quench of 2 cells with the learned potential PET-MAD, 64 runs (162 atoms): 3,599 to 6,695 s each on 4 vCPUs (AMD EPYC, Intel Xeon).", "r²SCAN relaxation, 128 runs (162 atoms): 122 to 796 s each on 16 vCPUs (AMD EPYC, Intel Xeon).", "HSE06 single point, 4 runs (162 atoms): 448 to 781 s each on 16 vCPUs (AMD EPYC, Intel Xeon)."]}